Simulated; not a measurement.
{"formula": "MgInGaO4", "space_group": "R3m", "property": "orbital make-up of the electronic states", "method": {"name": "r²SCAN, with Löwdin's projections of the states", "program": "our DFT code", "known_error": "In our tests on 61 crystals, our DFT code and VASP agreed within 0.05 eV on a centre and 1 point on a share nine times in ten, but another choice of orbitals often changes a share by 10 to 60% of itself, and typically moves a centre by 0.1 eV, or by 0.3 for an early metal's d and 0.7 for a metal's p."}, "notes": ["Our DFT code projects the states on free atoms' orbitals, made orthogonal by Löwdin's method, and our own script averages over energy, so counts and shares are approximate.", "A shell's centre is the mean energy of the middle 80% of its filled states, over all its element's atoms, and its marks are the means around their 10% and 90% points. Its count includes its share of the bonds, so a formally empty shell has one too.", "What a shell has below the lowest energy that is counted, as in the 2s bands of N, O and F, is left out, so its count can be short.", "Energies are from the valence-band top, and states are counted down to −12 eV, or −17 for In 5s and Ga 4s. A shell may have gaps between its marks, so its centre is a mean and needn't be a level. Weight in a distant band can pull a mark far out, and the centre too.", "The shares of the highest filled and the lowest empty state are means over any states that are degenerate with them. Those within 0.3 eV can differ, since a flatter band nearby can outweigh that state.", "These states are calculated without spin–orbit coupling, which would split In 5p.", "The remaining notes are on the crystal's structure and ground state.", "The gap in r²SCAN is typically 20 to 30% too narrow, by our tests."], "caution": "Some of these results are doubtful; see the notes after them.", "structure": {"cell": {"a": 3.337, "c": 25.276}, "sites": [["Mg", "3a", 0, 0, 0], ["In", "3a", 0, 0, 0.2136], ["Ga", "3a", 0, 0, 0.4279], ["O", "3a", 0, 0, 0.0917], ["O", "3a", 0, 0, 0.3507], ["O", "3a", 0, 0, 0.504], ["O", "3a", 0, 0, 0.9212]], "relaxed_in": "r²SCAN", "starting_structure": "a calculated one, made by putting other elements into a structure from the Materials Project or the Crystallography Open Database and relaxing it with the learned potential PET-OMat"}, "values": {"filled_shells": {"In 5s": {"electrons_per_atom": 0.6, "centre_eV": -4.16, "lower_mark_eV": -4.9, "upper_mark_eV": -2.8}, "In 5p": {"electrons_per_atom": 0.7, "centre_eV": -2.5, "lower_mark_eV": -4.0, "upper_mark_eV": -1.1}, "Ga 4s": {"electrons_per_atom": 0.5, "centre_eV": -5.53, "lower_mark_eV": -8.3, "upper_mark_eV": -3.5}, "Ga 4p": {"electrons_per_atom": 0.8, "centre_eV": -3.38, "lower_mark_eV": -5.2, "upper_mark_eV": -1.5}, "O 2p": {"electrons_per_atom": 5.1, "centre_eV": -1.79, "lower_mark_eV": -4.4, "upper_mark_eV": -0.2}}, "shares_within_0.3_eV_of_the_valence_band_top_percent": {"O 2p": 96, "the rest": 4}, "shares_within_0.3_eV_of_the_conduction_band_bottom_percent": {"In 5s": 25, "Ga 4s": 21, "O 2p": 9, "In 5p": 2, "Ga 4p": 2, "the rest": 42}, "shares_of_the_highest_filled_state_percent": {"O 2p": 97, "the rest": 2}, "shares_of_the_lowest_empty_state_percent": {"In 5s": 26, "Ga 4s": 22, "O 2p": 5, "Ga 4p": 1, "In 5p": 1, "the rest": 46}}, "ground_state": {"method": "r²SCAN", "program": "our DFT code", "energy_above_hull_meV_per_atom": 30, "magnetic_order": "none"}, "notes_on_the_results": {"notes": ["The rest of the states lies in shells that aren't named, such as most elements' outer s, or in no orbital, as between the atoms. At the conduction-band bottom it is so large that the named shells are a poor description. Most metals' empty p shells aren't projected on, so their neighbours' counts and shares take in part of that weight."]}, "run_times": {"this_property": ["Our DFT code, r²SCAN single point with density of states (7 atoms, 9×9×9 k-mesh, 19×19×19 k-mesh for the density of states): 18 s on 16 vCPUs (AMD EPYC)."]}}